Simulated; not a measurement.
{"formula": "Ca3BiP", "space_group": "P4/mbm", "property": "Bader charges", "method": {"name": "r²SCAN+rVV10, with Bader's analysis of the density", "program": "our DFT code", "known_error": "In our tests on over 100 crystals, our DFT code's and VASP's mean charges of an element differed by 0.01 e in the median, and by about 0.3 e at most, in perchlorates, where our DFT code's match a calculation with all the electrons."}, "notes": ["A Bader charge is not an oxidation state: in a salt it's usually smaller, and in an alloy it also counts how the atoms share the space.", "Our own script averages the atoms' charges, and gives any maximum of the density on a bond between two like atoms of a non-metal or metalloid to those atoms.", "The values leave out spin–orbit coupling.", "The remaining notes are on the crystal's structure and ground state.", "The ground state's two gaps alone don't show whether spin–orbit coupling has inverted the bands.", "Without spin–orbit coupling, the gap in r²SCAN+rVV10 of a compound of Pb, Bi or Po can be far wider than the real one, as it is in PbTe and Bi₂Te₃.", "With spin–orbit coupling a gap in r²SCAN+rVV10 is usually too narrow, unless the bands are inverted, so it needn't be nearer the real one than the gap without."], "caution": "The crystal's structure or ground state is in some doubt; see the notes after the results.", "structure": {"cell": {"a": 7.518, "c": 5.466}, "sites": [["Ca", "2a", 0, 0, 0], ["Ca", "4h", 0.1793, 0.6793, 0.5], ["Bi", "2d", 0, 0.5, 0], ["P", "2b", 0, 0, 0.5]], "relaxed_in": "r²SCAN+rVV10", "starting_structure": "a calculated one from the Alexandria database"}, "values": {"mean_charges_e": {"Ca": 1.4, "Bi": -2.04, "P": -2.17}, "mean_basin_volumes_Å3": {"Ca": 16.2, "Bi": 66.3, "P": 39.7}}, "ground_state": {"method": "r²SCAN+rVV10", "program": "our DFT code", "energy_above_hull_meV_per_atom": 25, "magnetic_order": "none"}, "notes_on_the_results": {"notes": ["The remaining notes are on the crystal's structure and ground state.", "The crystal lies 25 meV per atom above another structure of this formula, one from OQMD in space group Pnma."]}, "run_times": {"this_property": ["Our DFT code, r²SCAN+rVV10 single point with Bader charges (10 atoms, 175 k-points): 22 s on 4 vCPUs (AMD EPYC)."]}}